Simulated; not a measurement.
{"series": "Sb through openings in monolayer 1T-PtSe₂", "what_changes": "the opening", "about": "These values are gathered from the members' own records, and the series may have further members that aren't given here. A pair of members is compared in the methods that have both. The methods disagree on it if two put it in opposite orders, each by more than any stated margin, and it's otherwise too close to tell if one is within that margin. Signs are counted likewise. A percentage is null where the mean size is within the margin. Agreement between methods doesn't show that they're right.", "quantities": [{"quantity": "the barrier for one neutral atom to pass through, from where it lands on the upper face (0 where it falls into the opening; a low one can hide a deep trap, as it leaves out the energy to get away), in eV", "methods_and_checks": ["Plane-wave PAW DFT in our DFT code, on a neutral, free-standing sheet. r²SCAN+rVV10 (in TaS₂ and NbS₂, rev-vdW-DF2) relaxed the minima and paths, which the learned potential PET-MAD-S 1.6 proposed, and the other functionals are single points at its structures. The barriers are unchecked, as we found no measured one for a metal's passage through a known opening. Against related measurements, mostly on supported sheets or bulk crystals, r²SCAN+rVV10 missed two of our marks. Taking a top under the free atom's energy plus 0.3 eV as passable, it gave 4 of 5 reported outcomes (3 of them inferred with DFT's help), but not the only one that was blocked, Au at bilayer silica. For K on graphene it gave a binding 46% (0.46 eV) stronger, and a height just over 7% lower, than those on graphite, against marks of 25% and 7%. It met our marks on 6 bond lengths in graphene's holes (1.2% off on average; 4 are EXAFS fits of N-doped carbon powders) and on adatoms' sites and magnetism (5 of 6 right, but not Co's site). The search can miss a lower path or minimum. A second one, with other random starts and twice the effort, moved 5 of 58 random cases' barriers by over 0.1 eV: one down by 0.4 eV (53%), and four up by 8 to 14%. Another learned potential led DFT to a barrier over 0.1 eV lower in 2 of 27 (by 4 to 5%), and to such a deeper minimum in 1 of 28 (by 7% of its binding). Cells about twice as large moved 10 barriers by 0.05 eV on average (1.5% of their mean, but 45% of the smallest), and their binding energies by up to 7%, though the cases that depend most on the k-mesh weren't among them. In 4 cases VASP, on the same structures, differed by up to 0.02 eV in the barrier (at most 8%) and up to 0.13 eV in the binding energy (29% of that one)."], "members": [{"member": "no defect", "note": "A trap lies on the path, out of which the atom has to climb about 2.3 eV in r²SCAN+rVV10, more than the barrier from above. The finer k-mesh moved r²SCAN+rVV10's binding energy from 1.29 to 1.04 eV, so it probably depends on the cell's size too.", "r²SCAN+rVV10": 2.21, "HSE06+rVV10": 2.25, "rev-vdW-DF2": 1.91, "RPBE": 1.88}, {"member": "one Pt vacancy", "note": "A trap lies on the path, out of which the atom has to climb about 3.6 eV in r²SCAN+rVV10, more than the barrier from above. On the way from below the atom meets a trap, out of which it has to climb about 4.1 eV in r²SCAN+rVV10, more than the barrier from that side. The highest hop stays outside the sheet, on one face, so the crossing itself is easier than the barrier. ", "r²SCAN+rVV10": 0.65, "HSE06+rVV10": 0.73, "rev-vdW-DF2": 0.62, "RPBE": 0.63}, {"member": "one Se vacancy in the upper face", "note": "The finer k-mesh moved r²SCAN+rVV10's binding energy from 3.50 to 3.89 eV, so it probably depends on the cell's size too. The finer k-mesh moved r²SCAN+rVV10's barrier from 2.96 to 3.40 eV, so it probably depends on the cell's size too.", "r²SCAN+rVV10": 3.4, "HSE06+rVV10": 3.5, "rev-vdW-DF2": 3.02, "RPBE": 2.8}, {"member": "two Se vacancies, one in each face and as close as they can be", "note": "In r²SCAN+rVV10 the opening holds the atom 3.2 eV more tightly than the perfect sheet does, so getting away costs more than passing. The finer k-mesh moved r²SCAN+rVV10's binding energy from 3.92 to 4.28 eV, so it probably depends on the cell's size too.", "r²SCAN+rVV10": 1.77, "HSE06+rVV10": 1.83, "rev-vdW-DF2": 1.63, "RPBE": 1.59}], "agreement": {"margin": 0.1, "all methods": {"on_each_member's_sign": {"agree": 4, "disagree": 0}, "on_each_pair's_order": {"agree": 6, "disagree": 0}}, "HSE06+rVV10 against r²SCAN+rVV10": {"on_each_member's_sign": {"agree": 4, "disagree": 0}, "on_each_pair's_order": {"agree": 6, "disagree": 0}, "mean_difference": 0.07, "mean_absolute_difference_as_percent_of_the_mean_size": 3.5, "mean_absolute_difference_in_changes_between_members_as_percent_of_their_mean_size": 2.3}, "rev-vdW-DF2 against r²SCAN+rVV10": {"on_each_member's_sign": {"agree": 4, "disagree": 0}, "on_each_pair's_order": {"agree": 6, "disagree": 0}, "mean_difference": -0.213, "mean_absolute_difference_as_percent_of_the_mean_size": 10.6, "mean_absolute_difference_in_changes_between_members_as_percent_of_their_mean_size": 13.9}, "RPBE against r²SCAN+rVV10": {"on_each_member's_sign": {"agree": 4, "disagree": 0}, "on_each_pair's_order": {"agree": 6, "disagree": 0}, "mean_difference": -0.283, "mean_absolute_difference_as_percent_of_the_mean_size": 14.1, "mean_absolute_difference_in_changes_between_members_as_percent_of_their_mean_size": 21.7}}}, {"quantity": "the atom's binding energy in the deepest minimum that was found at the opening with the sheet's atoms in their places, from the free atom (positive where it binds), in eV", "methods_and_checks": ["Plane-wave PAW DFT in our DFT code, on a neutral, free-standing sheet. r²SCAN+rVV10 (in TaS₂ and NbS₂, rev-vdW-DF2) relaxed the minima and paths, which the learned potential PET-MAD-S 1.6 proposed, and the other functionals are single points at its structures. The barriers are unchecked, as we found no measured one for a metal's passage through a known opening. Against related measurements, mostly on supported sheets or bulk crystals, r²SCAN+rVV10 missed two of our marks. Taking a top under the free atom's energy plus 0.3 eV as passable, it gave 4 of 5 reported outcomes (3 of them inferred with DFT's help), but not the only one that was blocked, Au at bilayer silica. For K on graphene it gave a binding 46% (0.46 eV) stronger, and a height just over 7% lower, than those on graphite, against marks of 25% and 7%. It met our marks on 6 bond lengths in graphene's holes (1.2% off on average; 4 are EXAFS fits of N-doped carbon powders) and on adatoms' sites and magnetism (5 of 6 right, but not Co's site). The search can miss a lower path or minimum. A second one, with other random starts and twice the effort, moved 5 of 58 random cases' barriers by over 0.1 eV: one down by 0.4 eV (53%), and four up by 8 to 14%. Another learned potential led DFT to a barrier over 0.1 eV lower in 2 of 27 (by 4 to 5%), and to such a deeper minimum in 1 of 28 (by 7% of its binding). Cells about twice as large moved 10 barriers by 0.05 eV on average (1.5% of their mean, but 45% of the smallest), and their binding energies by up to 7%, though the cases that depend most on the k-mesh weren't among them. In 4 cases VASP, on the same structures, differed by up to 0.02 eV in the barrier (at most 8%) and up to 0.13 eV in the binding energy (29% of that one)."], "members": [{"member": "no defect", "note": "In r²SCAN+rVV10 a minimum with an atom of the sheet out of its place lies 0.26 eV deeper. The finer k-mesh moved r²SCAN+rVV10's binding energy from 1.29 to 1.04 eV, so it probably depends on the cell's size too.", "r²SCAN+rVV10": 1.04, "HSE06+rVV10": 1.22, "rev-vdW-DF2": 1.26, "RPBE": 0.42}, {"member": "one Pt vacancy", "r²SCAN+rVV10": 5.38, "HSE06+rVV10": 5.74, "rev-vdW-DF2": 4.98, "RPBE": 4.1}, {"member": "one Se vacancy in the upper face", "note": "The finer k-mesh moved r²SCAN+rVV10's binding energy from 3.50 to 3.89 eV, so it probably depends on the cell's size too. The finer k-mesh moved r²SCAN+rVV10's barrier from 2.96 to 3.40 eV, so it probably depends on the cell's size too.", "r²SCAN+rVV10": 3.89, "HSE06+rVV10": 4.13, "rev-vdW-DF2": 3.78, "RPBE": 2.76}, {"member": "two Se vacancies, one in each face and as close as they can be", "note": "The finer k-mesh moved r²SCAN+rVV10's binding energy from 3.92 to 4.28 eV, so it probably depends on the cell's size too.", "r²SCAN+rVV10": 4.28, "HSE06+rVV10": 4.51, "rev-vdW-DF2": 4.13, "RPBE": 3.15}], "agreement": {"margin": 0.1, "all methods": {"on_each_member's_sign": {"agree": 4, "disagree": 0}, "on_each_pair's_order": {"agree": 6, "disagree": 0}}, "HSE06+rVV10 against r²SCAN+rVV10": {"on_each_member's_sign": {"agree": 4, "disagree": 0}, "on_each_pair's_order": {"agree": 6, "disagree": 0}, "mean_difference": 0.252, "mean_absolute_difference_as_percent_of_the_mean_size": 6.9, "mean_absolute_difference_in_changes_between_members_as_percent_of_their_mean_size": 4.1}, "rev-vdW-DF2 against r²SCAN+rVV10": {"on_each_member's_sign": {"agree": 4, "disagree": 0}, "on_each_pair's_order": {"agree": 6, "disagree": 0}, "mean_difference": -0.11, "mean_absolute_difference_as_percent_of_the_mean_size": 6.0, "mean_absolute_difference_in_changes_between_members_as_percent_of_their_mean_size": 14.2}, "RPBE against r²SCAN+rVV10": {"on_each_member's_sign": {"agree": 4, "disagree": 0}, "on_each_pair's_order": {"agree": 6, "disagree": 0}, "mean_difference": -1.04, "mean_absolute_difference_as_percent_of_the_mean_size": 28.5, "mean_absolute_difference_in_changes_between_members_as_percent_of_their_mean_size": 14.8}}}]}